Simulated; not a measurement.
{"formula": "Pd5In", "space_group": "C2/m", "property": "optical response and colour of a metal", "method": {"name": "r²SCAN", "program": "dft", "known_error": "In our tests on 21 metals, its reflectance near 633 nm missed the measured one by 4 percentage points in the median, but by 19 to 28 in copper, TiN and AuAl₂, and in an earlier test by 38 in VN."}, "notes": ["The spectrum is that of independent particles, without local fields or spin–orbit coupling. The free electrons' damping isn't calculated, but taken as 0.1 eV. The transitions between bands are smeared by 0.1 eV, and their lifetimes, which would smooth peaks and dips, are left out.", "A reflectance is a flat surface's at normal incidence, and the colour is that of its mirror reflection in daylight. They and ε are means over polarisations. The film is free-standing and has that mean ε, and the sunlight is AM1.5G. The sphere is far smaller than the wavelength, and a value for a range is a mean over photon energy.", "The lowest plasmon is taken as the first energy at which ε₁ rises through zero with an ε₂ under 2, or under 5 if that zero is sharp."], "structure": {"cell": {"a": 8.862, "b": 3.974, "c": 5.614, "beta": 108.82}, "sites": [["Pd", "2a", 0, 0, 0], ["Pd", "4i", 0.3316, 0, 0.1657], ["Pd", "4i", 0.3345, 0, 0.6701], ["In", "2c", 0, 0, 0.5]], "relaxed_in": "r²SCAN", "starting_structure": "a calculated one from the Alexandria database"}, "values": {"unscreened_plasma_energy_of_free_electrons_eV": 4.89, "least_unscreened_plasma_energy_over_polarisations_eV": 4.21, "polarisation_of_plasmon_and_onset": "in the direction in which the crystal conducts best", "lowest_plasmon_eV": null, "interband_onset_eV": null, "reflectance_percent": {"450 nm": 56, "550 nm": 61, "633 nm": 63, "650 nm": 64}, "permittivity_at_633_nm": {"ε1": -9.1, "ε2": 18}, "interband_ε2": {"0.5 eV": 87, "0.75 eV": 56, "1 eV": 38, "1.25 eV": 30, "1.5 eV": 24, "2 eV": 17, "3 eV": 10, "5 eV": 5.6}, "plasmonic_quality_−ε1/ε2_at_633_nm": 0.52, "colour_CIELAB": {"L*": 82, "a*": 1, "b*": 4, "C*": 4}, "sunlight_absorbed_by_an_opaque_piece_percent": 33, "daylight_through_a_10_nm_film_percent": 27, "width_of_hyperbolic_range_eV": 0.0, "absorption_of_a_small_sphere_in_water_um2_per_um3": {"400 to 700 nm": 19, "700 to 1350 nm": 4.4}, "mean_interband_ε2_from_800_to_2500_nm": 43}, "ground_state": {"method": "r²SCAN", "program": "dft", "energy_above_hull_meV_per_atom": 4, "magnetic_order": "none"}, "notes_on_the_results": {"notes": ["The free electrons' plasma energy is 4.89 eV (5.3 at 35° from c, 5.1 along b and 4.2 at 17° from a). The plasmon is given for light polarised in the direction in which the crystal conducts best. That polarisation's ε₁ first rises through zero at 7.05 eV, but with an ε₂ of 3.0 that is too damped to count as a plasmon. With such a loss a zero counts only if its width is under a fifth of its energy, and this one's width is more than that energy. That polarisation has no plasmon up to 24 eV.", "For light polarised in the direction in which the crystal conducts best, the ε₂ of the transitions between bands is already over 1 at 0.3 eV, the lowest energy that is looked at, so no onset is given.", "At 633 nm, depending on the polarisation, the reflectance runs from 61 to 66%, a contrast of 5 points.", "The absorption of a small sphere of it in water has no strong, clear peak between 0.5 and 5 eV, but rises to 84 μm² per μm³ by 5 eV. The sphere's plasmon needs ε₁ near −3.5 and a small ε₂.", "From 6.93 eV to 7.22 eV, ε₁ is negative for one polarisation and positive for another. But to count as hyperbolic it has to be larger in size than ε₂ in both, and no such range is 0.05 eV wide. Within that stretch it comes nearest at 7.04 eV, where ε is −0.13 + 3.2i along b and 0.13 + 3.0i at 9° from a."]}, "run_times": {"this_property": ["r²SCAN single point with independent-particle optics (6 atoms, 600 k-points, 107 bands, k·p interpolation between the k-points): 2.2 min on 4 vCPUs (AMD EPYC)."]}}